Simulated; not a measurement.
{"formula": "NaAlF4", "space_group": "Cmcm", "property": "electronic permittivity and Born charges", "method": {"name": "HSE06 perturbation theory, with the ions held, on the structure from r²SCAN", "program": "dft", "known_error": "In our tests of HSE06 on 19 crystals without moments, the electronic permittivity was typically 2% from the measured one, and at worst 35% too low."}, "notes": ["The indices and the reflectance, at normal incidence, hold well below the gap and above the vibrations, and the polarisability is by Clausius and Mossotti's relation. A single permittivity is a mean over directions, and the single index and the reflectance follow from the mean electronic permittivity. The principal indices are listed lowest first, and the birefringence is their spread.", "Tensors have x along a and y in the plane of a and b, and a Born tensor is that of the atom at its site's listed position, with a row for each direction of the field. An element's sites are numbered in the structure's order.", "The structure's stability wasn't tested in HSE06.", "The remaining notes are on the crystal's structure and ground state.", "The gap of a halide in r²SCAN is typically 25 to 35% too narrow, by our tests."], "values": {"electronic_permittivity": 1.8, "refractive_index": 1.34, "principal_refractive_indices": [1.34, 1.34, 1.345], "birefringence": 0.005, "reflectance_below_the_gap": 0.021, "electronic_polarisability_Å3_per_formula_unit": 3.56, "electronic_permittivity_tensor": [[1.81, 0, 0], [0, 1.8, 0], [0, 0, 1.8]], "born_charges_e": [{"site": "Na", "mean": 1.07, "tensor": [[1.07, 0, 0], [0, 1.07, 0], [0, 0, 1.08]]}, {"site": "Al", "mean": 2.88, "tensor": [[2.98, 0, 0], [0, 2.81, 0], [0, 0, 2.84]]}, {"site": "F1", "mean": -1.01, "tensor": [[-0.71, 0, 0], [0, -1.14, -0.46], [0, -0.48, -1.19]]}, {"site": "F2", "mean": -1.01, "tensor": [[-1.64, 0, 0], [0, -0.69, 0], [0, 0, -0.71]]}, {"site": "F3", "mean": -0.96, "tensor": [[-0.85, 0, 0], [0, -1.03, -0.18], [0, -0.18, -1.02]]}]}, "structure": {"cell": {"a": 3.622, "b": 14.913, "c": 5.251}, "sites": [["Na", "4c", 0, 0.3046, 0.25], ["Al", "4c", 0, 0.0852, 0.25], ["F", "4a", 0, 0, 0], ["F", "4c", 0, 0.581, 0.25], ["F", "8f", 0, 0.1701, 0.487]], "relaxed_in": "r²SCAN", "starting_structure": "a measured one from the Crystallography Open Database"}, "ground_state": {"method": "r²SCAN", "program": "dft", "energy_above_hull_meV_per_atom": 2, "magnetic_order": "none"}, "run_times": {"this_property": ["HSE06 single point (12 atoms, 20 k-points): 9 s on 16 vCPUs (Intel Xeon).", "HSE06 DFPT permittivity and Born charges with their ground state (12 atoms, 20 k-points, further k-points of its own for the field's response): 26 s on 16 vCPUs (Intel Xeon).", "Together these used 9.3 vCPU-minutes."]}}